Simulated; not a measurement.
{"formula": "CaMnTe2", "space_group": "P-3m1", "property": "band gap and magnetic moments under pressure", "method": {"name": "r²SCAN+rVV10, from cells of slightly less and more volume with the shape and atoms relaxed, at 0 K", "program": "dft", "known_error": "In our tests of r²SCAN on nine mostly stiff crystals without moments, the gap's dE/d ln V was on average 1.0 eV from the measured one and its dE/dP 7 meV per GPa, though a soft crystal's error per GPa can be many times that, and those tests say nothing of a magnet's slopes."}, "notes": ["The slopes leave out spin–orbit coupling, which can change them.", "The remaining notes are on the crystal's structure and ground state.", "Without a U, the gap in r²SCAN+rVV10 of a compound with moments on an open d shell can be several times too narrow.", "r²SCAN+rVV10 can choose the wrong magnetic order, or give one to a crystal that really has none."], "structure": {"cell": {"a": 4.265, "c": 7.151}, "sites": [["Ca", "1a", 0, 0, 0], ["Mn", "1b", 0, 0, 0.5], ["Te", "2d", "1/3", "2/3", 0.2749]], "relaxed_in": "r²SCAN+rVV10", "starting_structure": "a calculated one from the Alexandria database"}, "values": {"gap_slope_with_pressure_meV_per_GPa": -57.2, "gap_slope_with_log_volume_eV": 2.76, "least_direct_gap_slope_with_log_volume_eV": 2.55, "log_moment_slope_with_log_volume": 0.14, "hydrostatic_bulk_modulus_GPa": 48.3}, "ground_state": {"method": "r²SCAN+rVV10", "program": "dft", "energy_above_hull_meV_per_atom": 60, "band_gap_eV": 1.27, "band_gap_with_spin_orbit_eV": 1.21, "magnetic_order": "antiferromagnetic"}, "notes_on_the_results": {"notes": ["With 2% less and more volume (steps of 0.02 in ln V), and the shape and atoms relaxed, in the same magnetic order, the pressure changes by +1.01 and −0.93 GPa, which is a bulk modulus of 48.3 GPa. Each 1% of volume changes a by 0.35% and c by 0.30%.", "The r²SCAN+rVV10 gap changes by −57 meV when squeezed and by +54 meV when stretched, so dE/d ln V is 2.76 eV and dE/dP is −57.2 meV per GPa.", "The least direct gap changes by −53 meV when squeezed and by +50 meV when stretched, so its dE/d ln V is 2.55 eV and its dE/dP is −52.8 meV per GPa.", "The integral of the spin density's size, which is 1.21 μB per atom, changes by −0.29% when squeezed and by +0.28% when stretched, so d ln m/d ln V is 0.14."]}, "run_times": {"this_property": ["r²SCAN+rVV10 relaxation in a fixed cell, 7 runs (16 atoms, 96 k-points, spin-polarised): from 19 s (1 step) to 40 s (3 steps) on 16 vCPUs (AMD EPYC), summing to 3.8 min.", "r²SCAN+rVV10 single point with band energies, 3 runs (16 atoms, 96 k-points, bands at 35 k-points, spin-polarised): 18 to 28 s each on 16 vCPUs (AMD EPYC), summing to 71 s.", "Together these used 79 vCPU-minutes."]}}